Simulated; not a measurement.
{"formula": "CaSn2O5", "space_group": "Cmcm", "property": "refractive index and optical absorption", "method": {"name": "r²SCAN by independent particles, moved to HSE06's gap, without excitons, local fields, phonons or spin–orbit coupling", "program": "dft", "known_error": "In our tests on 54 crystals with direct gaps over 1.2 eV, it missed the refractive index measured below the gap by 3% on average, while Abbe numbers were about a quarter too high, and absorption near the edge was often only half the measured."}, "notes": ["The onsets share the error of HSE06's gap. In our tests on 31 oxides and halides of Zn, Cd, Ga, In, Ge, Sn or Sb, HSE06's gap was nearly always narrower than the measured one, by 0.55 eV on average.", "The remaining notes are on the crystal's structure and ground state.", "The gap of an oxide of Zn, Cd, In or tetravalent Sn in r²SCAN is often half the real one."], "structure": {"cell": {"a": 3.946, "b": 10.77, "c": 10.73}, "sites": [["Ca", "4c", 0, 0.1931, 0.25], ["Sn", "8f", 0, 0.1321, 0.5629], ["O", "4c", 0, 0.8034, 0.25], ["O", "8f", 0, 0.0475, 0.1088], ["O", "8f", 0, 0.3068, 0.0524]], "relaxed_in": "r²SCAN", "starting_structure": "a calculated one from the Alexandria database"}, "values": {"refractive_index_at_long_wavelengths": 1.86, "electronic_permittivity": 3.45, "refractive_index_at_589_nm": 1.9, "refractive_index_at_589_nm_by_polarisation": {"along a": 1.88, "along b": 1.9, "along c": 1.91}, "birefringence_at_long_wavelengths": 0.036, "birefringence_at_589_nm": 0.04, "abbe_number": 28, "onset_of_direct_absorption_at_1_per_μm_eV": 3.94, "onset_above_band_gap_eV": 0.7, "onset_of_direct_absorption_at_10_per_μm_eV": 4.52, "direct_absorption_at_589_nm_per_μm": 0, "efficiency_of_an_ideal_solar_cell_0.5_μm_thick_by_direct_absorption_percent": 0.4}, "ground_state": {"method": "r²SCAN", "program": "dft", "energy_above_hull_meV_per_atom": 98, "magnetic_order": "none"}, "notes_on_the_results": {"notes": ["Every transition is moved up by 0.96 eV, which makes the least direct gap 3.30 eV, as in HSE06. The band gap in HSE06 is 3.24 eV, and without phonons nothing is absorbed between the two.", "The transition across r²SCAN's least direct gap, at Γ, is weak: its Kane energy 2|p|²/m is 0.12 eV, as a mean over polarisations (0.00 along a, 0.00 along b and 0.36 along c). The first transition at that point whose mean Kane energy is 1 eV or more lies 0.62 eV higher.", "Direct absorption that is under 1 per μm, but can still matter in a thick piece, begins at the least direct gap of 3.30 eV.", "Some polarisation reaches 1 per μm at 3.93 eV, and at 4.03 eV all of them do, a spread of 0.10 eV. By axis, it is first reached at 3.93 eV along a, 4.03 eV along b and 3.96 eV along c.", "Up to 10 eV, the mean ε₂, smoothed, has a peak of 2.2 at 7.2 eV.", "The remaining notes are on the crystal's structure and ground state.", "Another structure of this formula, one built by analogy in space group P-1, lies 29 meV per atom below the crystal."]}, "run_times": {"this_property": ["HSE06 single point with band energies (16 atoms, 81 k-points, bands at 6 k-points): 45 s on 16 vCPUs (AMD EPYC).", "r²SCAN single point with independent-particle optics, 2 runs (16 atoms, 80 k-points): 17 s (1 k-point for the optics, 34 empty bands) and 5.9 min (59 empty bands) on 4 vCPUs (AMD EPYC).", "Together these used 37 vCPU-minutes."]}}